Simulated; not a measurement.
{"compound": "Si4O4Cl8", "formula": "Cl8O4Si4", "g_per_mol": 459.9, "smiles": "Cl[Si]1(Cl)O[Si](Cl)(Cl)O[Si](Cl)(Cl)O[Si](Cl)(Cl)O1", "crystal": "The start is a measured structure (at 130 K, Maclagan et al., 1998, doi:10.1039/a802753f; COD 7028093). As it's used here, it's in P-1 and is made of molecules, with 1 Cl8O4Si4 in a primitive cell.", "method": "Plane-wave PAW DFT in VASP 6.6.1, at 520 eV, without spin–orbit coupling. rev-vdW-DF2 relaxed the crystal, with its cell and in its starting symmetry unless a mode at Γ proved clearly unstable, and the free molecule. r²SCAN-D4, r²SCAN+rVV10 and, in all but the dearest crystals, PBE0-D4 are single points on those structures. The compound is taken to stay this crystal and to evaporate whole: melting, other crystal forms, the loss of a ligand and decomposition weren't calculated, so a value doesn't show that it can be sublimed. Each molecule is in a cube that keeps it over 9 Å from its images, with a dipole correction. The crystal's k-mesh is 3×2×2 for its energies, in a primitive cell of 6.0×8.1×8.2 Å. PBE0's exact exchange is cut off at 7 Å in both phases. No larger or smaller molecule was tried in the vapour. Every method shares rev-vdW-DF2's harmonic vibrations. The crystal has no thermal expansion or disorder, which overstates the entropy of sublimation and the pressure. The gas is ideal, with one conformer and any mirror image. Above its melting point the real pressure is the liquid's, which is lower. The vibrations come from finite differences, of 0.007 Å in the gas and 0.015 Å in the crystal, in a cell of 64 atoms at one k-point, with Phonopy and no dipole–dipole correction. Imaginary modes count as real, and none as under 8 cm⁻¹.", "known_errors": ["In a check against measurements, rev-vdW-DF2 met our marks for enthalpies and temperatures, but missed our mark for changes between like compounds. They're mostly halides, carbonyls, cyclopentadienyls and β-diketonates, with no amide or alkoxide. Some vibrations, single points and gases' shapes were redone after its first scores.", "On 69 measured crystals the enthalpy's mean error was 13% in rev-vdW-DF2, 13% in r²SCAN-D4, 19% in r²SCAN+rVV10 and 11% in PBE0-D4, with biases of +8%, +3%, +17% and +3%. Part of that is the measurements', as two of one compound differ by 13% on average, in the 39 that have several. In rev-vdW-DF2 the change between 92 like pairs was off by 14 kJ/mol (81% of its mean size), with the right sign in 40 of the 53 changes of 10 kJ/mol or more.", "On 29, the kelvins at which a measured pressure is reached were off by 8%, 12%, 8% and 12%, in that order of methods, and the pressures by a mean 1.0, 1.6, 1.0 and 1.7 powers of ten. For the 16 metal-organics, hypothetical packings included, log10 of the calculated pressure over the measured one averaged +1.2, +1.9, +0.1 and +2.4, and 9 M(acac)3's entropies of sublimation were 12 to 20% too high, which r²SCAN+rVV10's high enthalpies offset.", "Hypothetical packings were off by 24% in 25 enthalpies and 15% in 6 temperatures, in rev-vdW-DF2. The worst temperature, ZrBr4's, was off by -44%.", "A second DFT program, our DFT code, repeated 44 early crystals' static energies on the same structures. It differed by a mean 1.5% in r²SCAN+rVV10, but was always lower in rev-vdW-DF2: by 4 to 7% for compounds with carbon, and by up to 18% for halides.", "In small crystals, 680 eV (six tested) or finer grids (five) moved the static energies by 0.6% at most. Another 3 Å on the least vacuum and the mesh's least repeat (eleven) moved them by up to 0.3%, or 2% in SbI3. A larger cell for the vibrations moved six crystals' entropies by up to 1.6%, and their lowest optical modes by up to 7%, but in 39 whose first cell had forces of over 0.04 eV/Å it moved the entropy by up to 6%, and in 17 of those a low mode by 10 to 58%. ", "For a random 30 early molecules of over 35 atoms, a longer search of the gas's shapes, from another seed, gained at most 0.6 kJ/mol (0.3% of the static energy). "], "spin": {"net_unpaired_electrons": "0", "about": "No other spin of the crystal's own molecule was calculated."}, "sublimation": [{"change": "Si4O4Cl8, crystal → Si4O4Cl8, gas", "static_energy_kJ_per_mol": {"rev-vdW-DF2": 110.1, "r²SCAN-D4": 104.9, "r²SCAN+rVV10": 112.2, "PBE0-D4": 125.1, "range": "20.2 kJ/mol, 18% of their mean size"}, "enthalpy_at_298_K_kJ_per_mol": {"rev-vdW-DF2": 105.4, "r²SCAN-D4": 100.2, "r²SCAN+rVV10": 107.5, "PBE0-D4": 120.4, "range": "20.2 kJ/mol, 19% of their mean size"}, "entropy_at_298_K_and_1_bar_J_per_mol_K": 249, "zero_point_change_kJ_per_mol": -2.1}], "vapour_pressure_over_the_crystal": {"°C": [25, 75, 125], "K_at_which_it_is_133_Pa_(1_Torr)": {"rev-vdW-DF2": 347, "r²SCAN-D4": 330, "r²SCAN+rVV10": 354, "PBE0-D4": 397, "range": "67 K, 19% of their mean size"}}, "parts_of_the_first_static_energy_kJ_per_mol": {"parting_the_rigid_molecules_in_rev-vdW-DF2": 113.3, "their_relaxing_in_the_gas_in_rev-vdW-DF2": -3.2, "the_D4_term_of_r²SCAN-D4": 74.1, "the_D4_term_of_PBE0-D4": 144.2}, "in_rev-vdW-DF2": {"mean_bonds_Å": {"measured": {"Si–Cl": 1.997, "Si–O": 1.592}, "relaxed_crystal": {"Si–Cl": 2.03, "Si–O": 1.623}, "gas": {"Si–Cl": 2.027, "Si–O": 1.628}}, "crystal": {"density_g_per_cm3": 2.087, "short_contacts_between_molecules_Å": {"Cl···Si": 3.91, "Cl···Cl": 3.55, "Cl···O": 3.53}, "lowest_optical_modes_at_Γ_cm-1": "36 41 49 49 53 57 64 70 79 106 113 124", "space_group": "P-1", "hall_symbol": "-P 1", "cell_Å_and_degrees": [5.962, 8.098, 8.151, 77.687, 81.503, 72.838], "fractional_sites": "Cl 0.4428 0.7185 0.0958; Cl 0.8777 0.8844 0.2150; Cl 0.2892 0.1115 0.3334; Cl 0.7345 0.3346 0.4224; Si 0.1139 0.6868 0.1131; Si 0.0229 0.3230 0.2534; O 0.1084 0.5001 0.2342; O 0.0444 0.6909 0.9277"}, "gas": {"Si4O4Cl8": {"search": "The learned potential OrbMol-v2 relaxed 8 shaken starts, with any groups turned, and no other isomer tried. DFT relaxed the shape that it has in the crystal's start, and the potential's lowest. They ended within 0.3 kJ/mol.", "dipole_D": 0.06, "symmetry_within_0.3_Å": {"symmetry_number": 1, "is_chiral": true}, "lowest_modes_cm-1": "2 14 26 31 32 39 97 102 116 123 131 144", "structure_Å": "Cl -1.663 2.148 -2.312; Cl -2.974 -0.913 -2.193; Cl -2.158 1.237 2.966; Cl -2.613 -1.850 1.803; Cl 2.286 -1.983 -2.590; Cl 2.352 1.334 -2.295; Cl 2.828 -1.141 2.736; Cl 1.833 1.882 1.726; Si -1.524 0.307 -1.474; Si -1.523 -0.148 1.632; Si 1.531 -0.389 -1.600; Si 1.570 -0.126 1.522; O -1.678 0.475 0.137; O -0.081 -0.358 -1.823; O 0.039 -0.517 1.916; O 1.870 -0.557 -0.017"}}}, "doubts": ["Some of these results are doubtful; see the notes after them."], "notes_on_the_results": {"doubts": ["Free Si4O4Cl8 has 2 modes under 15 cm⁻¹ in size. Unless it's only a group's turning, such a mode swings too far in the harmonic model, and each may overstate the pressure two to four times."]}, "run_times": ["r²SCAN single point on a molecule, to choose its spin, in VASP (16 atoms): 47 s on 16 vCPUs (AMD EPYC).", "rev-vdW-DF2 relaxation of a crystal and its cell in VASP (16 atoms): 102 s on 16 vCPUs (AMD EPYC).", "rev-vdW-DF2 force constants of a crystal by finite differences in VASP (64 atoms): 4,060 s on 16 vCPUs (AMD EPYC).", "phonons and free energies from the force constants, in Phonopy (16 atoms): 2 s on 4 vCPUs (Intel Xeon).", "single points on a crystal, up to r²SCAN+rVV10, in VASP (16 atoms): 145 s on 16 vCPUs (AMD EPYC).", "single points on a crystal, up to PBE0, in VASP (16 atoms): 545 s on 16 vCPUs (AMD EPYC).", "rev-vdW-DF2 single point on a molecule in its crystal's shape, in VASP (16 atoms): 102 s on 16 vCPUs (AMD EPYC).", "a search of a molecule's shapes, with the learned potential OrbMol-v2 (16 atoms): 21 s on 8 vCPUs (AMD EPYC).", "rev-vdW-DF2 relaxation of a molecule in VASP, 2 runs (16 atoms): 814 to 2,813 s each on 16 vCPUs (AMD EPYC).", "rev-vdW-DF2 force constants of a molecule by finite differences in VASP, 2 runs (16 atoms): 1,264 to 1,584 s each on 16 vCPUs (Intel Xeon).", "single points on a molecule, up to r²SCAN+rVV10, in VASP (16 atoms): 252 s on 16 vCPUs (AMD EPYC).", "single points on a molecule, up to PBE0, in VASP (16 atoms): 120 s on 16 vCPUs (AMD EPYC)."]}